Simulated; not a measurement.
{"step": "SiH3N(CH3)2* → SiH2N(CH3)2* + H*", "covered_by": "Cl*, 12 in the cell, or 7.6 a nm²", "face": "MnP-type RhSi(011)", "about": "Part of a network of reactions for the thermal atomic layer deposition of RhSi on itself. The slab was cut from the crystal at rev-vdW-DF2's lattice (a = 5.570, b = 3.107, c = 6.393 Å), and is 7.0 Å thick, with its lowest 50% of atoms held and Si outermost. In rev-vdW-DF2 it had the lowest surface energy of 38 endings of 9 low-index faces that aren't polar, each in its smallest cell, at chemical potentials midway between those of the film's equilibria with its two neighbouring solids. In rev-vdW-DF2's tests of this slab with Cl, CO and an adatom, a finer k-mesh than the energies' moved an energy of adsorption by up to 0.02 eV (1.2%), and more held layers by 0.05 eV (3.8%), where the percentages are of those energies' mean size. The film is taken to be this form of the crystal, though it may grow in another, or be amorphous.", "method": "Plane-wave PAW DFT in our DFT code. rev-vdW-DF2 made the structures and vibrations, from starts that learned potentials proposed, and r²SCAN+rVV10, optB88-vdW and RPBE are single points on those structures. optB88-vdW is close kin to rev-vdW-DF2, so their agreement shows little. RPBE has no dispersion, so it binds large fragments too weakly, to the slab and to each other. A star marks what is adsorbed. Energies are electronic, with no zero-point energy unless they say so. PET-MAD ran with D3 dispersion. The slab is Rh48Si48, with its lowest 48 atoms held, in a cell of 1.58 nm² by 25 Å, with a dipole correction. Its k-mesh is 2×2 shifted for structures and 2×2 shifted for energies, which are extrapolated from a Gaussian smearing of 0.2 eV. Each energy had a search for lower electronic states. rev-vdW-DF2's also tested for a magnet, and the other methods have spin only where it found one. In a bond or a structure the slab's atoms are marked (s) and the layer's (l), and z is from the slab's highest atom under the layer alone. Atoms count as bonded within 1.22 times the sum of their covalent radii plus 0.1 Å, and hollows of different stacking aren't told apart. Wavenumbers are with the slab held still, so by the reduced mass the stretch of a bond to one of its atoms is too low, by up to about half where that atom is much the lighter. The layer is held still too, so the stretch of a heavy atom's bond to one of its light atoms can be several times too low. The layer's copies are spectators, and whatever the equation names is added to them. Every structure has that same count, which stay whole on the slab but are arranged anew, and its energy is taken against the layer alone, as its own search arranged it, which needn't be the lowest way. What is added can squeeze the spectators into the rest of a small cell, which can cost more than on a wide face at this coverage. Only a metal atom that is added, bare or in a complex, may bond to spectators, and not if one of its ligands is their like. Any other bond to one counts as another species, and so as another step. Whether such a layer would form, or last at a process's temperature, isn't tested here. Each reactant and product is at its lowest found, in a cell of its own with the whole layer. But SiH3N(CH3)2* was sought by landing the free molecule, so a lower form may lie behind a barrier. A path may pass through such a form, and the values still count from the given one.", "the_layer_alone_in_rev-vdW-DF2": {"copies_by_their_bonds": {"Cl to 1 Si": 8, "Cl to 2 Rh": 4}}, "search": "The learned potential PET-MAD began 18 scans and 40 guesses with the bonds half made, tried tops in 64 further arrangements of the spectators, and refined the lowest. DFT tried 3 of its lowest paths, and a lower one may exist. Moves between sites, of the spectators too, are taken to be faster than the step.", "known_errors": ["Against 15 barriers of small molecules on Ru, Rh, Ir and NiAl, derived from measurements (three are those of functionals that match molecular beams, one of them RPBE), the mean absolute error was 0.41 eV (46% of the mean size) in rev-vdW-DF2, 0.50 (55%) in r²SCAN+rVV10, 0.35 (39%) in optB88-vdW and 0.16 (18%) in RPBE. On average rev-vdW-DF2 put the 7 from the gas 0.56 eV (77%) too low, the 5 splittings on the surface 0.29 eV (31%) too low and the 3 recombinations 0.28 eV (22%) too high. In rev-vdW-DF2, 29 differences between them of over 0.2 eV (0.87 on average) were 58% off, and 86% had the right sign. So rev-vdW-DF2 missed our pass mark (0.2 eV and 25%, with differences under 50% off and 85% right in sign). RPBE met it. Trends between faces are barely tested. No measured case had a halogen, a precursor or a large ligand, or was on Mo or a silicide.", "That check is of clean faces. Among spectators only two values were checked, water's binding among O on Ru and CO's barrier to burning among O on Rh (with 0.44 of a layer, against the measured 0.5), and the mean absolute error was 0.18 eV (20% of the mean size) in rev-vdW-DF2, 0.33 (37%) in r²SCAN+rVV10, 0.18 (21%) in optB88-vdW and 0.27 (30%) in RPBE. These are too few for a pass.", "A lower arrangement may exist. A fragment that is no step's reactant has seldom had such a start.", "Of 161 random states and tops on covered faces, a search twice as long from another seed found one lower by over 0.1 eV for 29 (18%), by 1.12 eV at most, and only a higher one for 25. It found one for 1 of the 2 that had none.", "In 14 random cases with no spin in the narrower cells, VASP's r²SCAN+rVV10 gave the saddles' heights over their two ends within 0.008 eV of this program's on average (1.0% of their mean size), and 0.04 eV at worst."], "outcome": "The top is a saddle that was converged on DFT's forces, with a negative curvature along its mode. DFT relaxations from its two sides gave the structures before and after it. Those could stop at 0.05 eV/Å, so either may be a shelf and no true minimum.", "top_above_the_reactants_eV": {"covered": {"rev-vdW-DF2": 0.06, "r²SCAN+rVV10": 0.08, "optB88-vdW": 0.09, "RPBE": 0.05, "range": "0.04 eV, of values near zero (0.03 eV without RPBE)"}, "clean": {"rev-vdW-DF2": 0.05, "r²SCAN+rVV10": 0.07, "optB88-vdW": 0.07, "RPBE": 0.07}}, "top_above_the_free_molecule_eV": {"covered": {"rev-vdW-DF2": -0.92, "r²SCAN+rVV10": -1.06, "optB88-vdW": -0.76, "RPBE": 1.34, "range": "2.40 eV, 235% of their mean size (0.30 eV without RPBE)", "signs": "differ, but only by RPBE's"}, "clean": {"rev-vdW-DF2": -1.71, "r²SCAN+rVV10": -1.92, "optB88-vdW": -1.63, "RPBE": -0.54}}, "rise_of_the_top_from_the_clean_face_eV": {"rev-vdW-DF2": 0.79, "r²SCAN+rVV10": 0.86, "optB88-vdW": 0.87, "RPBE": 1.89, "range": "1.10 eV, 100% of their mean size (0.08 eV without RPBE)", "signs": "agree"}, "entrance": "PET-MAD pressed the molecule through the layer onto the slab and lifted it off in several ways, and DFT relaxed only the highest point of the lowest one or two, with the height of its centre held and springs that keep its bonds from stretching far, which can raise it. A point whose layer then moved by over 0.8 Å is passed over, so the easiest way in may be lower. It lay 5.1 Å from the slab, and at -0.23 eV against the free molecule in rev-vdW-DF2. So no clear barrier over the gas was seen, but the potential may hide one further in.", "rates": {"about": "By transition-state theory, at kT/h over the highest in free energy of the top and the two sides, with no tunnelling, diffusion or count of equivalent paths. Where two fragments meet, a constant is per site, and is to be multiplied by both coverages. The adsorbate's atoms vibrate harmonically on a rigid slab, with imaginary modes and those under 50 cm⁻¹ raised to that, which understates the entropy of what is loosely bound. They leave out the layer's own vibrations and the entropy of its arrangements. The products apart have no energy here, so no rise to them is counted.", "°C": [200, 300, 400], "forward": {"rev-vdW-DF2_zero_point_change_to_the_top_eV": -0.06, "rev-vdW-DF2_prefactor_over_the_top_at_300_°C_per_s": "8.4e+12", "log10_rate_constant_per_s": {"rev-vdW-DF2": [12.9, 12.9, 13.0], "r²SCAN+rVV10": [12.6, 12.7, 12.8], "optB88-vdW": [12.6, 12.7, 12.8], "RPBE": [13.0, 13.0, 13.1], "range": [0.4, 0.3, 0.3], "range_without_RPBE": [0.3, 0.2, 0.2]}}, "from_the_gas": {"about": "Of an ideal gas that is trapped at every collision, and then either leaves or takes this step, on 15 sites a nm². It assumes a free way to where the path begins, which may be a ready hole in the layer, so the real chance may be orders of magnitude lower.", "collisions_per_site_and_s_at_10_Pa": [9300.0, 8500.0, 7800.0], "log10_chance_per_collision_if_the_way_in_is_free": {"rev-vdW-DF2": [0.0, 0.0, -0.1], "r²SCAN+rVV10": [0.0, 0.0, 0.0], "optB88-vdW": [0.0, -0.2, -0.7], "RPBE": [-21.0, -18.3, -16.4], "range": [21.0, 18.3, 16.4], "range_without_RPBE": [0.0, 0.2, 0.7]}}}, "in_rev-vdW-DF2": {"apart": {"SiH3N(CH3)2*": "N to 1 Si; Si to 1 Rh and 1 Si; H to 1 Rh"}, "along_the_path": {"before": {"eV_against_the_top_on_the_structures_mesh": -0.03, "parting_Si10–H12_Å": 1.74, "bonded": "N to 1 Si; Si to 1 Rh and 1 Si; H to 1 Rh"}, "top": {"eV_against_the_top_on_the_structures_mesh": 0.0, "parting_Si10–H12_Å": 2.09, "bonded": "N to 1 Si; Si to 1 Rh and 1 Si; H to 1 Rh"}, "after": {"eV_against_the_top_on_the_structures_mesh": -0.09, "parting_Si10–H12_Å": 2.62, "bonded": "N to 1 Si; Si to 1 Rh and 1 Si; H to 2 Rh"}}, "at_the_top": {"bonds_to_the_slab_Å": {"N5–Si(s)": [1.92], "Si10–Rh(s)": [2.36], "Si10–Si(s)": [2.84], "H12–Rh(s)": [1.66]}, "own_bonds_Å": {"C1–N5": 1.5, "N5–C6": 1.5, "N5–Si10": 1.9, "Si10–H11": 1.48, "Si10–H13": 1.47}, "bader_charge_e": 0.19, "bader_charges_e": {"C1": 0.25, "N5": -1.53, "C6": 0.27, "Si10": 2.29}, "work_function_eV": {"the_layer_alone": 6.03, "with_it": 5.42}, "wavenumbers_cm-1": "371i 92 135 156 203 223 233 257 301 302 375 468 497 514 550 709 815 859 909 984 1077 1086 1150 1198 1382 1402 1417 1431 1438 1451 1690 2193 2282 2929 2950 2998 3026 3065 3076", "to_the_nearest_spectators_Å": ["H2–Cl(l) 2.37", "H13–Cl(l) 2.48", "H8–Cl(l) 2.58"], "structure_Å": "C1 0.00 0.00 2.26; H2 0.97 0.46 2.49; H3 -0.63 -0.02 3.17; H4 -0.51 0.59 1.49; N5 0.20 -1.41 1.80; C6 1.05 -2.15 2.78; H7 2.05 -1.69 2.82; H8 1.13 -3.20 2.49; H9 0.57 -2.08 3.78; Si10 -1.53 -2.15 1.55; H11 -1.70 -3.02 2.74; H12 -2.33 -3.72 0.42; H13 -2.35 -0.95 1.68; Si(s) 0.80 -1.66 -0.01; Rh(s) -1.27 -3.01 -0.64; Cl(l) 3.24 0.98 2.10; Cl(l) -3.78 1.06 2.06; Cl(l) 2.44 -4.97 1.14"}}, "notes": ["In RPBE the reactant lies above the free molecule at this structure, so barriers and rates from that state mean little there."], "doubts": ["Some of these results are doubtful; see the notes after them."], "notes_on_the_results": {"doubts": ["In rev-vdW-DF2 1 of 5 starts of SiH3N(CH3)2* on the clean face didn't stay as they were. The lowest of those became SiH2N(CH3)2* + H*, 0.16 eV below the given state, which may be short-lived.", "On PET-MAD 15 of 112 starts of SiH3N(CH3)2* on the clean face broke up, so it may split as it lands. Its state is only the lowest that stayed whole."]}, "run_times": ["a search for a fragment's layers with the learned potential PET-MAD (116 atoms): 2,883 s on 16 vCPUs (AMD EPYC).", "anneals by molecular dynamics, and relaxations with a learned potential, and not DFT (108 atoms): 26 s on one shared H100.", "relaxations with a learned potential, and not DFT (108 atoms): 1 s on one shared H100.", "rev-vdW-DF2 relaxation of a slab in our DFT code, 5 runs (108 atoms): 94 to 136 s each on 16 vCPUs (AMD EPYC, Intel Xeon).", "rev-vdW-DF2 single point on a slab in our DFT code, with a search for lower electronic states, 4 runs (108 to 121 atoms): 34 to 393 s each on 16 vCPUs (AMD EPYC, Intel Xeon).", "a search for a fragment's poses with the learned potential PET-MAD (109 atoms): 950 s on 16 vCPUs (AMD EPYC).", "a search for a step's saddles with the learned potential PET-MAD, 2 runs (109 to 121 atoms): 734 to 1,553 s each on 16 vCPUs (AMD EPYC).", "a search for a fragment's poses among spectators with the learned potential PET-MAD (121 atoms): 1,121 s on 16 vCPUs (AMD EPYC).", "rev-vdW-DF2 search for a saddle and its ends in our DFT code, with the learned potential PET-MAD choosing the steps (121 atoms): 2,407 s on 16 vCPUs (Intel Xeon).", "r²SCAN+rVV10 single point on a slab in our DFT code, with a search for lower electronic states, 2 runs (108 to 121 atoms): 288 to 386 s each on 16 vCPUs (Intel Xeon).", "optB88-vdW single point on a slab in our DFT code, with a search for lower electronic states, 2 runs (108 to 121 atoms): 28 to 55 s each on 16 vCPUs (AMD EPYC).", "RPBE single point on a slab in our DFT code, with a search for lower electronic states, 2 runs (108 to 121 atoms): 33 to 51 s each on 16 vCPUs (AMD EPYC).", "rev-vdW-DF2 force constants of an adsorbate by finite differences in our DFT code, 3 runs (121 atoms): 506 to 1,545 s each on 16 vCPUs (AMD EPYC, Intel Xeon)."]}